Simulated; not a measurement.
{"formula": "Lu3ScO6", "space_group": "R-3", "property": "point defect", "of": {"defect": "Eu on Lu's site"}, "method": {"name": "r²SCAN supercell at one k-point, searched from several starting structures in PBEsol, corrected for its size, and set against HSE06's band edges", "program": "VASP 6.6.1, with our DFT code for the band edges and the permittivity, and pydefect 0.10.1 for the correction", "known_error": "Levels of a 4f shell weren't checked against measurement, but in r²SCAN Eu's lay 1.1 and 2.9 eV nearer the valence band, in two crystals, than an empirical model of spectra puts them; formation energies were 0.5 eV off for Schottky and Frenkel pairs, nearly all in halides, and a like calculation of neutral oxygen vacancies was 0.8 eV off."}, "notes": ["Charges from +2 to −2 were calculated, in a supercell of 80 atoms whose images lie 10.8 Å apart. There, at one mean-value k-point, away from Γ, VASP relaxed 17 defect structures with PBEsol, and then, with r²SCAN, the best at each charge that the defect held. A relaxation stops, often at its first step in the second functional, once it is predicted to gain under 4 meV more in the first or 8 meV in the second, and that gain is counted. One that runs out of steps may have up to 50 meV left. The size correction (after Kumagai and Oba) uses a static permittivity of 11.4 to 13.1 by axis.", "Where Eu has a partly filled d or f shell, its levels are less sure, since r²SCAN misplaces such a shell. Spin–orbit coupling is left out, though it is strong in the f shell of Eu.", "Each charge's spin was set by Hund's rule. An electron that might trap itself beside it wasn't sought. Only the nearest neighbours are listed, so longer bonds may be left out.", "The remaining notes are on the crystal's structure and ground state.", "The gap in r²SCAN is typically 20 to 30% too narrow, by our tests."], "caution": "Some of these results are doubtful; see the notes after them.", "structure": {"cell": {"a": 9.266, "c": 10.786}, "sites": [["Lu", "18f", 0.0411, 0.2666, 0.2062], ["Sc", "3a", 0, 0, 0], ["Sc", "3b", 0, 0, 0.5], ["O", "18f", 0.0258, 0.2112, 0.4024], ["O", "18f", 0.0279, 0.1865, 0.8771]], "relaxed_in": "r²SCAN", "starting_structure": "a guess, made by putting other elements into another crystal's structure, and relaxing or resizing it with learned potentials"}, "values": {"stable_charges": null, "transition_levels": null, "formation_energy_with_fermi_level_at_valence_band_top_eV": null, "formation_energy_with_fermi_level_in_mid_gap_eV": null}, "ground_state": {"method": "r²SCAN", "program": "our DFT code", "energy_above_hull_meV_per_atom": 0, "magnetic_order": "none"}, "notes_on_the_results": {"notes": ["The band edges are HSE06's, by our DFT code, 6.0 eV apart. Aligned by the mean electrostatic potential, HSE06's valence-band top lies 0.88 eV below r²SCAN's, and its conduction-band bottom 0.29 eV above r²SCAN's, whose gap is 4.78 eV with the supercell's settings. Unless it is said below, a deep level stays put while those edges move, so its depth changes by that edge's shift.", "The defect's levels aren't settled, since r²SCAN puts Lu's 4f levels so high that they make much of the valence-band top, and would take a hole that belongs elsewhere.", "What follows is what came out all the same, and none of it is settled. As the Fermi level rises through the gap, the defect's charge goes from +1 to 0, then −1. (+1/0) lies 0.96 eV above the valence-band top and 4.99 eV below the conduction-band bottom. (0/−1) lies 3.96 eV above the valence-band top and 1.99 eV below the conduction-band bottom.", "At a charge of 0, with six unpaired electrons and 98% of the atoms' spin on one Eu, it has 6 O at 2.25 to 2.36 Å, where Lu had 6 O at 2.16 to 2.29 Å. At a charge of −1, with seven unpaired electrons and 97% of the atoms' spin on one Eu, it has 6 O at 2.31 to 2.47 Å, where Lu had 6 O at 2.16 to 2.29 Å. At a charge of +1, with five unpaired electrons and 86% of the atoms' spin on one Eu, it has 6 O at 2.22 to 2.34 Å, where Lu had 6 O at 2.16 to 2.29 Å.", "Formation energy, not settled: 0.07 eV with the Fermi level in mid-gap (−0.89 eV at the valence-band top and −1.91 eV at the conduction-band bottom), under the conditions of growth that favour the defect most, with chemical potentials, counted from the elements at 0 K, of −6.19 eV for Eu and −8.00 eV for Lu, in equilibrium with solid Sc₂O₃ from the Materials Project and solid Eu₂O₃. Where the energy is below zero, the defect would form until it had moved the Fermi level.", "At a charge of −1 the defect can capture a hole from the valence-band top, which frees 3.96 eV. Its luminescence isn't settled, since its levels aren't, so these numbers are only for information. The atoms then move, by 1.3 amu^½ Å in mass-weighted distance, and give 0.85 eV to phonons, so the emission peaks at 3.12 eV. Of that relaxation, 0.34 eV is the correction for the cell's size, mostly for the ions' polarisation beyond it. The motion and its forces are only those within the cell. By the forces that set off that motion, the phonons' mean energy is 62 meV, and so the Huang–Rhys factor is 14. That makes the band 0.54 eV wide at half its height in the cold, and 0.59 eV at 300 K. The two states' parabolas cross 2.9 eV up, which is the classical barrier to capture without light. Any error in HSE06's gap passes into these energies."]}, "run_times": {"this_property": ["Our DFT code, r²SCAN single point (20 atoms, 54 k-points): 12 s on 4 vCPUs (AMD EPYC).", "Our DFT code, HSE06 single point (20 atoms, 3×3×3 k-mesh): 44 s on 16 vCPUs (AMD EPYC).", "Our DFT code, r²SCAN single point with band energies (20 atoms, 81 k-points, bands at 4 k-points): 15 s on 4 vCPUs (AMD EPYC).", "Our DFT code, r²SCAN DFPT Γ-point phonons, permittivity and Born charges with their ground state (20 atoms, 54 k-points, further k-points of its own for the field's response): 61 s on 16 vCPUs (AMD EPYC).", "pydefect, finite-size charge corrections, 18 runs: 1 to 3 s each on 4 vCPUs, summing to 40 s.", "Its runs, timed or not, include those on the perfect crystal, and any on an element, but not those behind its hull of competing phases."]}}